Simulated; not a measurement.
{"formula": "HfZr5Zn4", "space_group": "P4/mmm", "property": "electric field gradients and quadrupole couplings", "method": {"name": "r²SCAN", "program": "dft", "known_error": "In our tests on 74 crystals, 83 quadrupole couplings of various elements lay typically 10% from the measured ones, and within 25% four times in five, though small ones can be far off."}, "notes": ["The gradients are for atoms at rest. Vzz is the tensor's principal value of largest size. A coupling is the size of eQVzz/h, for the isotope's tabulated quadrupole moment Q (Stone, IAEA, INDC(NDS)-0833, 2021). A site's number counts its element's sites in the structure's order.", "Spin–orbit coupling is left out, which can move the gradients at and beside Hf. In our tests it moved some heavy elements' by next to nothing, and Bi's in Bi₂Se₃ by over half."], "caution": "Some of these results are doubtful; see the notes after them.", "values": {"sites": {"Hf": {"Vzz_1e21_V_per_m2": 4.16, "asymmetry": 0.0, "isotope": "177Hf", "quadrupole_coupling_size_MHz": 339, "highest_NQR_line_MHz": 72.7}, "Zr1": {"Vzz_1e21_V_per_m2": -0.2, "asymmetry": 0.0, "isotope": "91Zr", "quadrupole_coupling_size_MHz": 0.868, "highest_NQR_line_MHz": 0.261}, "Zr2": {"Vzz_1e21_V_per_m2": 1.17, "asymmetry": 0.0, "isotope": "91Zr", "quadrupole_coupling_size_MHz": 4.96, "highest_NQR_line_MHz": 1.49}, "Zr3": {"Vzz_1e21_V_per_m2": 0.14, "asymmetry": 0.0, "isotope": "91Zr", "quadrupole_coupling_size_MHz": 0.594, "highest_NQR_line_MHz": 0.178}, "Zn1": {"Vzz_1e21_V_per_m2": -0.33, "asymmetry": 0.0, "Vzz_axis": "along c", "isotope": "67Zn", "quadrupole_coupling_size_MHz": 0.968, "highest_NQR_line_MHz": 0.29}, "Zn2": {"Vzz_1e21_V_per_m2": -0.09, "asymmetry": 0.0, "Vzz_axis": "along c", "isotope": "67Zn", "quadrupole_coupling_size_MHz": 0.259, "highest_NQR_line_MHz": 0.078}}}, "structure": {"cell": {"a": 3.293, "c": 17.824}, "sites": [["Hf", "1a", 0, 0, 0], ["Zr", "1d", 0.5, 0.5, 0.5], ["Zr", "2h", 0.5, 0.5, 0.118], ["Zr", "2h", 0.5, 0.5, 0.3103], ["Zn", "2g", 0, 0, 0.2155], ["Zn", "2g", 0, 0, 0.4055]], "relaxed_in": "r²SCAN", "starting_structure": "a calculated one from the Alexandria database"}, "ground_state": {"method": "r²SCAN", "program": "dft", "energy_above_hull_meV_per_atom": 19, "magnetic_order": "none"}, "notes_on_the_results": {"notes": ["At Hf, Zr1, Zr2 and Zr3, a coarser mesh of k-points may change the gradient by up to a quarter, or by 0.04 × 10²¹ V/m² where it is small."]}, "run_times": {"this_property": ["r²SCAN single point with electric field gradients (10 atoms, 2,028 k-points): 20 s on 16 vCPUs (AMD EPYC).", "r²SCAN single point with electric field gradients (10 atoms, 968 k-points): 46 s on 4 vCPUs (AMD EPYC).", "Together these used 8.4 vCPU-minutes."]}}